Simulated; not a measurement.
{"formula": "Sr2PdAl3", "space_group": "P6_3/mmc", "property": "orbital make-up of the electronic states", "method": {"name": "r²SCAN, with Löwdin's projections of the states", "program": "our DFT code", "known_error": "In our tests on 61 crystals, our DFT code and VASP agreed within 0.05 eV on a centre and 1 point on a share nine times in ten, but another choice of orbitals often changes a share by 10 to 60% of itself, and typically moves a centre by 0.1 eV, or by 0.3 for an early metal's d and 0.7 for a metal's p."}, "notes": ["Our DFT code projects the states on free atoms' orbitals, made orthogonal by Löwdin's method, and our own script averages over energy, so counts and shares are approximate.", "A shell's centre is the mean energy of the middle 80% of its filled states, over all its element's atoms, and its marks are the means around their 10% and 90% points. Its count includes its share of the bonds, so a formally empty shell has one too.", "Energies are from the Fermi level, and states are counted down to −12 eV, or −17 for Al 3p. A shell may have gaps between its marks, so its centre is a mean and needn't be a level. Weight in a distant band can pull a mark far out, and the centre too.", "Densities of states are of both spins, and are converged to about 5%, except beside narrow peaks and in dips. Those at the Fermi level are averaged over about 0.1 eV, so beside a steep edge they take in its tail.", "The rest of the states lies in shells that aren't named, such as most elements' outer s, or in no orbital, as between the atoms. Most metals' empty p shells aren't projected on, so their neighbours' counts and shares take in part of that weight.", "The empty d shell of Sr is projected on for the shares, and not for the counts.", "The d shell of Sr is wide enough to take in part of the neighbours' states, so its weight at the Fermi level can be too high."], "structure": {"cell": {"a": 5.883, "c": 9.021}, "sites": [["Sr", "4f", "1/3", "2/3", 0.055], ["Pd", "2a", 0, 0, 0], ["Al", "6h", 0.8448, 0.6896, 0.25]], "relaxed_in": "r²SCAN", "starting_structure": "a calculated one from the Alexandria database"}, "values": {"filled_shells": {"Pd 4d": {"electrons_per_atom": 9.4, "centre_eV": -3.33, "lower_mark_eV": -4.4, "upper_mark_eV": -2.4}, "Al 3p": {"electrons_per_atom": 2.6, "centre_eV": -2.34, "lower_mark_eV": -5.8, "upper_mark_eV": -0.4}}, "states_at_the_fermi_level_per_eV_per_atom": 0.41, "mean_states_per_eV_per_atom_in_ranges_from_the_fermi_level": {"−1.5 to 0 eV": 0.49, "−0.3 to 0 eV": 0.42, "0 to 0.3 eV": 0.49, "0 to 1.5 eV": 0.48}, "shares_at_the_fermi_level_percent": {"Al 3p": 49, "Sr 4d": 32, "Pd 4d": 7, "the rest": 12}, "states_at_the_fermi_level_per_eV_per_atom_of_its_element": {"Sr 4d": 0.39, "Pd 4d": 0.18, "Al 3p": 0.4}}, "ground_state": {"method": "r²SCAN", "program": "our DFT code", "energy_above_hull_meV_per_atom": 61, "magnetic_order": "none"}, "notes_on_the_results": {"notes": ["Within 1.5 eV of the Fermi level the density of states, per eV and atom and averaged over about 0.1 eV, is highest (0.71) at +1.35 eV. Within 1.5 eV of the Fermi level it is lowest (0.26) at +0.50 eV."]}, "run_times": {"this_property": ["Our DFT code, r²SCAN single point with density of states, 2 runs (12 atoms, 196 k-points, 1,352-point k-mesh for the density of states): 14 to 16 s each on 16 vCPUs (AMD EPYC).", "Of these, the runs added for the analysis of the shells (methods run: r²SCAN) used 3.7 vCPU-minutes.", "Of these, the runs added for the analysis of the Fermi level (methods run: r²SCAN) used 4.3 vCPU-minutes.", "A calculation may also rest on runs that weren't added for it."]}}